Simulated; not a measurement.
{"formula": "InGaCr2O6", "space_group": "R3", "property": "refractive index and optical absorption", "method": {"name": "r²SCAN+U by independent particles, moved to HSE06's gap, without excitons, local fields, phonons or spin–orbit coupling", "program": "dft", "known_error": "We have no test on magnets, and in our tests on 54 other crystals with direct gaps over 1.2 eV, it missed the refractive index measured below the gap by 3% on average."}, "notes": ["In a magnet one shift for all transitions is crude, and those within an ion's own shell, which colour many such crystals, are missing.", "Spin–orbit coupling, which is left out, may change the gap and this spectrum.", "The onsets share the error of HSE06's gap. In our tests on 44 magnetic insulators of 3d metals, HSE06 missed the measured gap, mostly an edge of absorption, by 0.7 eV on average, and was usually too wide.", "Coordinates of k are in the reciprocal axes of the conventional cell.", "The remaining notes are on the crystal's structure and ground state.", "In our tests on oxides, the gap in r²SCAN with a U missed measured ones by 0.5 eV on average, and was about as often too wide as too narrow.", "r²SCAN+U can choose the wrong magnetic order, or give one to a crystal that really has none."], "values": {"refractive_index_at_long_wavelengths": 2.09, "electronic_permittivity": 4.37, "refractive_index_at_589_nm": 2.14, "refractive_index_at_589_nm_by_polarisation": {"across c": 2.14, "along c": 2.13}, "birefringence_at_long_wavelengths": 0.017, "birefringence_at_589_nm": 0.015, "abbe_number": 30, "onset_of_direct_absorption_at_1_per_μm_eV": 4.37, "onset_above_band_gap_eV": 0.31, "onset_of_direct_absorption_at_10_per_μm_eV": 4.68, "direct_absorption_at_589_nm_per_μm": 0, "efficiency_of_an_ideal_solar_cell_0.5_μm_thick_by_direct_absorption_percent": 0.0}, "structure": {"cell": {"a": 5.128, "c": 13.698}, "sites": [["In", "3a", 0, 0, 0], ["Ga", "3a", 0, 0, 0.4921], ["Cr", "3a", 0, 0, 0.2863], ["Cr", "3a", 0, 0, 0.7895], ["O", "9b", 0.0066, 0.3151, 0.8813], ["O", "9b", 0.0314, 0.7266, 0.3865]], "relaxed_in": "r²SCAN+U (U = 1 eV on Cr)", "starting_structure": "a calculated one from the Alexandria database"}, "ground_state": {"method": "r²SCAN+U", "program": "dft", "energy_above_hull_meV_per_atom": 45, "magnetic_order": "ferromagnetic"}, "notes_on_the_results": {"notes": ["Every transition is moved up by 1.47 eV, which makes the least direct gap 4.20 eV, as in HSE06. The band gap in HSE06 is 4.06 eV, and without phonons nothing is absorbed between the two.", "The transition across r²SCAN+U's least direct gap, at the zone-boundary point k = (0, 0.5, 1), is weak: its Kane energy 2|p|²/m is 0.04 eV, as a mean over polarisations (0.05 across c and 0.01 along c). The first transition at that point whose mean Kane energy is 1 eV or more lies 2.84 eV higher.", "The polarisations' onsets lie close together: their spread, from where one reaches 1 per μm to where all do, is 0.03 eV.", "Up to 11 eV, the mean ε₂, smoothed, has peaks of 2.2 at 5.2 eV and 7.1 at 7.3 eV."]}, "run_times": {"this_property": ["HSE06 single point with band energies (10 atoms, 4×4×4 k-mesh, bands at 1 k-point, spin-polarised): 35 s on 16 vCPUs (AMD EPYC).", "r²SCAN+U single point with independent-particle optics, 2 runs (10 atoms, 8×8×8 k-mesh, spin-polarised): 32 s (1 k-point for the optics, 25 empty bands) and 4.0 min (36 empty bands) on 16 vCPUs (AMD EPYC).", "Together these used 83 vCPU-minutes."]}}